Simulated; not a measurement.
{"formula": "Rb3SnBiSb2", "space_group": "Cm", "property": "Mössbauer parameters", "of": {"nucleus": "121Sb"}, "method": {"name": "r²SCAN+rVV10", "program": "dft", "known_error": "These runs use's own PAW data, which differ from the ground state's."}, "notes": ["The parameters are for atoms at rest. Velocities are for the γ ray of 37.13 keV. The coupling is eQVzz, for the ground level's tabulated quadrupole moment Q of −543 mb (Stone, IAEA, INDC(NDS)-0833, 2021). A site's number counts its element's sites in the structure's order.", "Spin–orbit coupling is left out, which can move the gradients at and beside Sn, Bi and Sb. In our tests it moved some heavy elements' by next to nothing, and Bi's in Bi₂Se₃ by over half."], "caution": "The crystal's structure or ground state is in some doubt; see the notes after the results.", "values": {"sites": {"Sb1": {"isomer_shift_mm_per_s": -1.19, "quadrupole_coupling_mm_per_s": 14.62, "Vzz_1e21_V_per_m2": -33.3, "asymmetry": 0.44, "Vzz_axis": "at 81° to its shortest bond (to Sb)"}, "Sb2": {"isomer_shift_mm_per_s": -0.43, "quadrupole_coupling_mm_per_s": 22.36, "Vzz_1e21_V_per_m2": -51.0, "asymmetry": 0.39, "Vzz_axis": "at 90° to its shortest bond (to Sb)"}}, "mean_isomer_shift_mm_per_s": -0.81}, "structure": {"cell": {"a": 18.241, "b": 4.398, "c": 7.243, "beta": 96.77}, "sites": [["Rb", "2a", 0, 0, 0], ["Rb", "2a", 0.2922, 0, 0.7532], ["Rb", "2a", 0.5873, 0, 0.4923], ["Sn", "2a", 0.3784, 0, 0.2373], ["Bi", "2a", 0.9163, 0, 0.5025], ["Sb", "2a", 0.219, 0, 0.2491], ["Sb", "2a", 0.6662, 0, 0.0089]], "relaxed_in": "r²SCAN+rVV10", "starting_structure": "a calculated one, made by putting other elements into a structure from the Materials Project or the Crystallography Open Database and relaxing it with the learned potential PET-OMat"}, "ground_state": {"method": "r²SCAN+rVV10", "program": "dft", "energy_above_hull_meV_per_atom": 28, "magnetic_order": "none"}, "notes_on_the_results": {"notes": ["By Löwdin's projections in the DFT code, Sb1's valence shell holds 1.72 s and 3.43 p electrons, of which the p orbital along the axis of Vzz holds 1.42 electrons, and the two across it 1.01 each on average; Sb2's valence shell holds 1.75 s and 3.87 p electrons, of which the p orbital along the axis of Vzz holds 1.74 electrons, and the two across it 1.07 each on average. These counts move charge from anions to cations, so they compare only between sites with like neighbours, and to about 0.03 electron. In our tests such counts followed large changes of a gradient, but not always those of about 10%. In a few test crystals an s electron was worth about −19 mm/s of shift, and a p electron +1.", "The isomer shift is against InSb, from the density at the nucleus by a straight line that is fitted to the measured shifts of 16 sites. How well it ranks similar crystals hasn't been tested.", "The remaining notes are on the crystal's structure and ground state.", "The ground state's bands, in r²SCAN+rVV10, touch or overlap only slightly, and that functional can close a real gap."]}, "run_times": {"this_property": ["r²SCAN+rVV10 single point with electric field gradients (7 atoms, 1,500 k-points): 38 s on 16 vCPUs (Intel Xeon).", "r²SCAN+rVV10 single point with electric field gradients on a coarser k-mesh as a check (7 atoms, 756 k-points): 2.8 min on 4 vCPUs (Intel Xeon).", "r²SCAN+rVV10 single point (7 atoms, 360 k-points): 34 s on 16 vCPUs (Intel Xeon).", "Together these used 30 vCPU-minutes."]}}